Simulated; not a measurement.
{"formula": "YSnF7", "space_group": "P2_1", "property": "lattice thermal conductivity", "of": {"temperature_K": 300}, "method": {"name": "the phonons' Boltzmann equation by relaxation times, with three-phonon and isotope scattering, and wave-like tunnelling between branches, on forces from r²SCAN", "program": "The DFT code and phono3py 4.13, with our own scripts for the force constants", "known_error": "In our tests near 300 K, some in PBEsol, crystals that were too anharmonic for this method or had imaginary modes came out at 0.3 to 4 times the measured value."}, "notes": ["An element's sites are numbered in the order in which the structure lists them.", "Wavevectors q are in the reciprocal axes of the conventional cell.", "The values leave out spin–orbit coupling.", "The remaining notes are on the crystal's structure and ground state.", "A real form can lie above another if it is made at high pressure or temperature. DFT can also misrank two forms, as r²SCAN puts rutile above anatase, and hcp Co above bcc.", "The gap of a halide in r²SCAN is typically 25 to 35% too narrow, by our tests."], "caution": "Some of these results are doubtful; see the notes after them.", "structure": {"cell": {"a": 5.962, "b": 5.681, "c": 8.134, "beta": 102.74}, "sites": [["Y", "2a", 0.1563, 0, 0.1884], ["Sn", "2a", 0.3123, -0.0084, 0.7258], ["F", "2a", 0.0553, 0.2149, 0.706], ["F", "2a", 0.0384, 0.2972, 0.0192], ["F", "2a", 0.1074, 0.7143, 0.708], ["F", "2a", 0.2666, 0.9982, 0.4797], ["F", "2a", 0.3691, 0.991, 0.973], ["F", "2a", 0.4546, 0.7439, 0.2591], ["F", "2a", 0.4339, 0.2673, 0.2674]], "relaxed_in": "r²SCAN", "starting_structure": "a measured one from the Crystallography Open Database"}, "values": {"conductivity_W_per_m_K": null}, "ground_state": {"method": "r²SCAN", "program": "dft", "energy_above_hull_meV_per_atom": 8, "magnetic_order": "none"}, "notes_on_the_results": {"notes": ["The conductivity isn't settled, since the fitted force constants give imaginary phonons, among them one of 7i cm⁻¹ at q = (1/3, 0, −1/6) (in the Brillouin zone of P2_1), with 95% of its kinetic energy on F (29% on F2 and 18% on F3), which may be the fit's error or a real instability.", "With the imaginary modes simply left out, phono3py gives 0.96 W/(m K) at 300 K, as a mean over directions, with principal values from 0.86 to 1.1. That is by relaxation times and tunnelling, and without four-phonon scattering. It may be far off, and counts as no value. In our test in DFT, five real crystals with modes of up to 110i cm⁻¹ came out at 0.3 to 1.9 times their measured conductivities.", "Its harmonic spectrum, by frozen waves, leaves it unsettled whether any mode is imaginary. The lowest came out at 6i cm⁻¹ at q = (3/8, 0, −1/8).", "The remaining notes are on the crystal's structure and ground state.", "The crystal lies 8 meV per atom above another structure of this formula, one from the Materials Project in space group P2_1/c."]}, "run_times": {"this_property": ["Drawing of randomly displaced supercells: 3 s on 4 vCPUs (Intel Xeon).", "r²SCAN single point, 114 runs: from 8 s (90 atoms, 2 k-points) to 31 s (90 atoms, 6 k-points) on 16 vCPUs (AMD EPYC), summing to 27 min.", "r²SCAN single point, 32 runs: from 12 s (54 atoms, 4 k-points) to 24 s (54 atoms, 6 k-points) on 4 vCPUs (AMD EPYC), summing to 10 min.", "r²SCAN DFPT permittivity and Born charges with their ground state (18 atoms, 36 k-points, further k-points of its own for the field's response): 17 s on 16 vCPUs (AMD EPYC).", "phono3py, harmonic phonons, after a fit of force constants to given forces (18 atoms, 405 q-points): 7.7 min on 16 vCPUs (AMD EPYC).", "phono3py, phonon Boltzmann transport by relaxation times with three-phonon scattering, after a fit of force constants to given forces (18 atoms, 405 q-points): 11 min on 16 vCPUs (AMD EPYC).", "Together these used 13 vCPU-hours."]}}